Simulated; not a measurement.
{"formula": "CdP6N12H4", "space_group": "Cmce", "property": "electric field gradients and quadrupole couplings", "method": {"name": "r²SCAN", "program": "dft", "known_error": "In our tests on 74 crystals, 83 quadrupole couplings of various elements lay typically 10% from the measured ones, and within 25% four times in five, though small ones can be far off."}, "notes": ["The gradients are for atoms at rest. Vzz is the tensor's principal value of largest size. A coupling is the size of eQVzz/h, for the isotope's tabulated quadrupole moment Q (Stone, IAEA, INDC(NDS)-0833, 2021). A site's number counts its element's sites in the structure's order.", "Our tests had no ²H, and no ¹⁴N in a molecule. Where water or a CH₃, NH₃ or NH₄ group turns, a measured coupling is an average, and can be far smaller.", "The remaining notes are on the crystal's structure and ground state.", "The gap in r²SCAN is typically 20 to 30% too narrow, by our tests."], "caution": "Some of these results are doubtful; see the notes after them.", "values": {"sites": {"Cd": {"Vzz_1e21_V_per_m2": -4.77, "asymmetry": 0.24}, "P1": {"Vzz_1e21_V_per_m2": -2.41, "asymmetry": 0.87}, "P2": {"Vzz_1e21_V_per_m2": 4.6, "asymmetry": 0.11}, "N1": {"Vzz_1e21_V_per_m2": 5.99, "asymmetry": 0.1, "Vzz_axis": "at 24° to its shortest bond (to P)", "isotope": "14N", "quadrupole_coupling_size_MHz": 2.96, "highest_NQR_line_MHz": 2.3}, "N2": {"Vzz_1e21_V_per_m2": -5.79, "asymmetry": 0.84, "Vzz_axis": "at 89° to its shortest bond (to P)", "isotope": "14N", "quadrupole_coupling_size_MHz": 2.86, "highest_NQR_line_MHz": 2.74}, "N3": {"Vzz_1e21_V_per_m2": -9.25, "asymmetry": 0.06, "Vzz_axis": "at 87° to the line to its nearest atom, an H", "isotope": "14N", "quadrupole_coupling_size_MHz": 4.57, "highest_NQR_line_MHz": 3.49}, "N4": {"Vzz_1e21_V_per_m2": 5.36, "asymmetry": 0.95, "Vzz_axis": "at 28° to its shortest bond (to P)", "isotope": "14N", "quadrupole_coupling_size_MHz": 2.65, "highest_NQR_line_MHz": 2.61}, "H": {"Vzz_1e21_V_per_m2": 3.33, "asymmetry": 0.18, "isotope": "2H", "quadrupole_coupling_size_MHz": 0.23, "highest_NQR_line_MHz": 0.183}}}, "structure": {"cell": {"a": 8.558, "b": 4.89, "c": 21.94}, "sites": [["Cd", "4a", 0, 0, 0], ["P", "8f", 0, 0.0897, 0.2877], ["P", "16g", 0.1643, 0.001, 0.4093], ["N", "8f", 0, 0.0874, 0.7731], ["N", "8f", 0, 0.1139, 0.4338], ["N", "16g", 0.1509, 0.0166, 0.3323], ["N", "16g", 0.1907, 0.1875, 0.0699], ["H", "16g", 0.2435, -0.006, 0.8108]], "relaxed_in": "r²SCAN", "starting_structure": "a guess, made by putting other elements into another crystal's structure, and relaxing or resizing it with learned potentials"}, "ground_state": {"method": "r²SCAN", "program": "dft", "energy_above_hull_meV_per_atom": 0, "magnetic_order": "none"}, "notes_on_the_results": {"notes": ["By Löwdin's projections, N1's p orbital along the axis of Vzz holds 1.29 electrons, and the two across it 1.64 each on average; N2's p orbital along the axis of Vzz holds 1.71 electrons, and the two across it 1.44 each on average; N3's p orbital along the axis of Vzz holds 1.79 electrons, and the two across it 1.36 each on average. These counts move charge from anions to cations, so they compare only between sites with like neighbours, and to about 0.03 electron. In our tests such counts followed large changes of a gradient, but not always those of about 10%.", "Where the asymmetry is near 1, Vzz's sign and axis say little."]}, "run_times": {"this_property": ["r²SCAN single point with electric field gradients (46 atoms, 96 k-points): 6 s on 16 vCPUs (AMD EPYC).", "r²SCAN single point (46 atoms, 96 k-points): 10 s on 16 vCPUs (AMD EPYC).", "Together these used 4.3 vCPU-minutes."]}}